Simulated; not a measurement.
{"formula": "Ba4Nb2O9", "space_group": "P6_3/m", "property": "Seebeck coefficient against doping and temperature", "of": {"carriers": "holes"}, "method": {"name": "Boltzmann equation at a constant relaxation time, on r²SCAN's bands with spin–orbit coupling", "program": "The DFT code and BoltzTraP2 26.3.1", "known_error": "In our only tests with gaps over 1 eV in r²SCAN, on three oxides and TiCoSb, whose gaps reach 2.2 eV, it fell short of all 14 measured coefficients, typically by a third. Our checks add no k-points between the lines that a note describes, so a value can occasionally be off by several times what they show, above all where many bands cross near an edge, as in a supercell."}, "notes": ["Each mass is that of one parabolic band with as many holes and the same conductivity or Seebeck coefficient.", "The values without an axis are for grains of all orientations side by side.", "While one sign of carrier conducts, the coefficient depends on how the relaxation time changes with energy, and not on its length. The second set of values has scattering in proportion to the density of states, which in doped crystals missed measurements by more, nearly always falling short, and sometimes had the wrong sign.", "Doping only moves the Fermi level in the static crystal's bands, which is crude at 10²¹ per cm³. Phonon drag and polarons are left out, and whether the crystal can be so doped or so heated isn't calculated.", "The remaining notes are on the crystal's structure and ground state.", "In a wide-gap oxide of Ti, V, Nb, Ta, Mo or W, the gap in r²SCAN is typically 0 to 15% below the measured edge of absorption, by our tests."], "caution": "Some of these results are doubtful; see the notes after them.", "values": {"net_doping_per_cm3": [1e+18, 1e+19, 1e+20, 1e+21], "seebeck_coefficient_microvolt_per_K": {"300 K": [767, 568, 370, 170], "600 K": [811, 613, 414, 214], "900 K": [838, 639, 441, 241]}, "seebeck_coefficient_with_scattering_by_density_of_states_microvolt_per_K": {"300 K": [764, 565, 368, 175], "600 K": [817, 618, 420, 221], "900 K": [843, 645, 446, 247]}, "seebeck_coefficient_by_axis_microvolt_per_K": {"a": {"300 K": [772, 574, 375, 175], "600 K": [816, 617, 418, 218], "900 K": [841, 642, 444, 244]}, "c": {"300 K": [753, 555, 356, 156], "600 K": [null, null, null, null], "900 K": [null, null, null, null]}}, "conductivity_over_relaxation_time_1e18_per_ohm_m_s": {"300 K": [0.004, 0.04, 0.39, 3.6], "600 K": [0.0028, 0.028, 0.27, 2.6], "900 K": [0.0022, 0.022, 0.21, 2.0]}, "conductivity_over_relaxation_time_by_axis_1e18_per_ohm_m_s": {"a": {"300 K": [0.0043, 0.043, 0.43, 4.0], "600 K": [0.0031, 0.031, 0.31, 3.0], "900 K": [0.0025, 0.025, 0.25, 2.4]}, "c": {"300 K": [0.0032, 0.032, 0.31, 2.7], "600 K": [null, null, null, null], "900 K": [null, null, null, null]}}, "fermi_level_below_the_valence_band_top_eV": {"300 K": [-0.18, -0.13, -0.07, 0.0], "600 K": [-0.41, -0.29, -0.17, -0.04], "900 K": [-0.65, -0.47, -0.29, -0.1]}, "conductivity_mass_in_electron_masses": {"300 K": [7.1, 7.1, 7.2, 7.9], "600 K": [10, 10, 10, 11], "900 K": [13, 13, 13, 14]}, "seebeck_mass_in_electron_masses": {"300 K": [8.3, 8.3, 8.2, 7.4], "600 K": [5.9, 5.9, 5.8, 5.4], "900 K": [4.8, 4.8, 4.8, 4.5]}, "highest_power_factor_over_relaxation_time_1e10_W_per_m_K2_s": {"300 K": 10, "600 K": 12, "900 K": 12}, "doping_at_that_power_factor_per_cm3": {"300 K": 8e+20, "600 K": 1e+21, "900 K": 1e+21}, "seebeck_coefficient_at_that_power_factor_microvolt_per_K": {"300 K": 190, "600 K": 214, "900 K": 241}, "gap_of_these_bands_eV": 4.12}, "structure": {"cell": {"a": 6.089, "c": 16.547}, "sites": [["Ba", "2a", 0, 0, 0.25], ["Ba", "2b", 0, 0, 0], ["Ba", "4f", "1/3", "2/3", 0.1351], ["Nb", "4f", "1/3", "2/3", 0.6591], ["O", "6h", 0.4733, 0.0431, 0.25], ["O", "12i", 0.1101, 0.3553, 0.6088]], "relaxed_in": "r²SCAN", "starting_structure": "a calculated one from the Materials Project"}, "ground_state": {"method": "r²SCAN", "program": "dft", "energy_above_hull_meV_per_atom": 0, "magnetic_order": "none"}, "notes_on_the_results": {"notes": ["The holes are so heavy that they may hop rather than move in bands, which the calculation assumes.", "The bands have a gap of 4.12 eV, against a gap of 4.12 eV without spin–orbit coupling.", "The sums count the calculated bands' states within 1.2 eV of the band edges, with BoltzTraP2's limit on the Fermi function's argument (fd._FD_XMAX) set to 60. For the second set, our script finds the mean squared velocity at each energy in bins of 0.005 meV, on up to eight randomly shifted k-meshes.", "BoltzTraP2 interpolated the bands from 98 k-points that symmetry leaves distinct, and misses further points near the edges by about 3 meV. The crystal's lattice planes lie up to 16.5 Å apart, so each k-point near a band edge was put on a line of 12 across the zone, at right angles to those planes. As a check, the sums were repeated with lines of half as many, and with a Fourier series that is smoother from one line to the next, each time with other random shifts. That changes the given tables of Seebeck coefficients and conductivities by 4% or less, with a coefficient's size taken as at least 86 μV/K and at most 500. Any that it changes by over 5%, or doesn't give, is null, as is an axis's coefficient wherever its conductivity is. So is any mass or power factor that rests on one, or itself changes by over 10%, or whose best doping isn't settled.", "The highest power factor is sought among the dopings of 10¹⁷ to 10²¹ per cm³ that give the coefficient the carriers' own sign, and leave the Fermi level within 0.5 eV of the gap. At 600 and 900 K it is still rising at one of those limits."]}, "run_times": {"this_property": ["r²SCAN+SOC single point with band energies, 4 runs (30 atoms, 32 k-points): from 27 s (bands at 7 k-points) to 3.0 min (bands at 67 k-points) on 16 vCPUs, summing to 5.3 min.", "BoltzTraP2, band interpolation and Boltzmann transport, 3 runs (30 atoms, 36 bands): from 26 s (98 irreducible k-points) to 38 s (68 irreducible k-points) on 4 vCPUs (AMD EPYC), summing to 1.7 min.", "Together these used 92 vCPU-minutes."]}}